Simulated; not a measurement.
{"formula": "Pd2AgGa6", "space_group": "C2/m", "property": "plasma frequency and Fermi velocity", "method": {"name": "r²SCAN", "program": "The DFT code and BoltzTraP2 26.3.1", "known_error": "In our tests on 28 metals, its plasma frequencies missed the measured ones by 13% in the median and were mostly too high, most of all in the magnets Fe and FeSn, at 1.7 and 2.6 times the measured."}, "notes": ["BoltzTraP2 interpolated the bands from 2974 irreducible k-points. The sums over the Fermi surface are at 300 K, without spin–orbit coupling. The plasma frequency is Drude's, unscreened. All electrons are taken to have one mean free path λ, which isn't calculated. Correlations that make electrons heavier are left out."], "values": {"plasma_frequency_eV": 5.79, "rms_fermi_velocity_1e5_m_per_s": 8.37, "resistivity_times_mean_free_path_1e-16_ohm_m2": 13.1, "lowest_plasma_frequency_eV": 5.57, "highest_plasma_frequency_eV": 6.0, "resistivity_times_mean_free_path_along_best_axis_1e-16_ohm_m2": 11.7, "resistivity_times_mean_free_path_along_worst_axis_1e-16_ohm_m2": 15.2}, "structure": {"cell": {"a": 14.098, "b": 3.294, "c": 7.516, "beta": 119.94}, "sites": [["Pd", "4i", 0.3363, 0, 0.6707], ["Ag", "2a", 0, 0, 0], ["Ga", "4i", 0.0338, 0, 0.3775], ["Ga", "4i", 0.2975, 0, 0.2998], ["Ga", "4i", 0.3563, 0, 0.037]], "relaxed_in": "r²SCAN", "starting_structure": "a calculated one from the Alexandria database"}, "ground_state": {"method": "r²SCAN", "program": "dft", "energy_above_hull_meV_per_atom": 91, "magnetic_order": "none"}, "notes_on_the_results": {"notes": ["The plasma frequency is 6.00 eV along b, 5.80 at 17° from the normal to the bc plane and 5.57 at 17° from c, with a root mean square of 5.79. On their own k-mesh, these sums have 0.31 states per eV and atom at the Fermi level.", "The resistivity times λ is 11.7 × 10⁻¹⁶ Ω m² along b, 12.9 at 27° from [101] and 15.2 at 11° from [10−1], with a harmonic mean of 13.1."]}, "run_times": {"this_property": ["r²SCAN single point with band energies, 8 runs (9 atoms, 288 k-points): from 12 s (bands at 148 k-points) to 37 s (bands at 1,487 k-points) on 16 vCPUs, summing to 2.7 min.", "BoltzTraP2, band interpolation and Boltzmann transport, 4 runs (9 atoms, 6 bands): from 12 s (148 irreducible k-points) to 59 s (2,974 irreducible k-points) on 4 vCPUs (Intel Xeon), summing to 1.7 min.", "Together these used 50 vCPU-minutes."]}}